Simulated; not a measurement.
{"formula": "Mg2CoAuN", "space_group": "P4/mmm", "property": "relaxed structure and formation energy", "method": {"name": "r²SCAN", "program": "dft", "known_error": "On magnetic metals in our tests, it missed measured formation enthalpies by 0.08 eV per atom and volumes by 2% on average. Its competing phases and elements may have used any of our builds. Put on one zero, their energies agreed within 0.13 meV per atom in nine of ten, but about one magnetic run in fifty ended in another state."}, "notes": ["A learned potential took the relaxation's first steps, and DFT finished it. No distortion of lower symmetry was looked for, except any that an order of spins or orbitals brings, so the crystal may be unstable against one.", "The values with spin–orbit coupling rest on a further run, with no atom moved and the spins started along c. All the others leave it out.", "The hull is built from a list of measured and predicted phases of these elements, in the same method. Most of those were relaxed by a learned potential and then loosely by DFT, which in a few left the potential's cell as it was.", "In our tests the cohesive energies of 22 transition metals missed by 0.4 eV per atom on average, and a compound carries its elements' errors in proportion.", "The states at the Fermi level are averaged over about 0.1 eV.", "Our list of phases has no other structure of this formula, so none was compared.", "r²SCAN can give a metal moments that are too large, or that the real one lacks, and can choose the wrong order.", "r²SCAN puts the magnetic metals Cr, Fe and Co too low in energy beside many of their compounds, so this crystal's energy above the hull may be too high."], "structure": {"cell": {"a": 4.315, "c": 3.667}, "sites": [["Mg", "2e", 0, 0.5, 0.5], ["Co", "1a", 0, 0, 0], ["Au", "1c", 0.5, 0.5, 0], ["N", "1b", 0, 0, 0.5]], "relaxed_in": "r²SCAN", "before_relaxation": {"source": "a calculated one from the Alexandria database", "space_group": "P4/mmm", "cell": {"a": 4.444, "c": 3.556}, "sites": [["Mg", "2e", 0, 0.5, 0.5], ["Co", "1a", 0, 0, 0], ["Au", "1c", 0.5, 0.5, 0], ["N", "1b", 0, 0, 0.5]]}}, "values": {"formation_energy_eV_per_atom": -0.462, "energy_above_hull_meV_per_atom": 143, "cohesive_energy_eV_per_atom": 3.73, "band_gap_eV": 0.0, "states_at_fermi_level_per_eV_per_atom": 0.24, "unenhanced_sommerfeld_coefficient_mJ_per_K2_per_mol_of_atoms": 0.57, "density_g_per_cm3": 7.75, "volume_Å3_per_atom": 13.65, "magnetic_order": "antiferromagnetic", "kind_of_order_is_decided_in_this_method": true, "net_moment_μB_per_formula_unit": 0.0, "formation_energy_with_spin_orbit_eV_per_atom": -0.466, "band_gap_with_spin_orbit_eV": 0.0, "states_at_fermi_level_with_spin_orbit_per_eV_per_atom": 0.26, "dimensions_of_bonding": 3, "is_polar": false, "nearest_neighbours_Å": {"Co–N": 1.83, "Mg–N": 2.16, "Mg–Au": 2.83}, "neighbours": {"Mg": "2 N at 2.16 Å (180° apart), 4 Co at 2.83 Å and 4 Au at 2.83 Å", "Co": "2 N at 1.83 Å (180° apart), 8 Mg at 2.83 Å and 4 Au at 3.05 Å", "Au": "8 Mg at 2.83 Å and 4 Co at 3.05 Å [cuboctahedron]", "N": "2 Co at 1.83 Å (180° apart) and 4 Mg at 2.16 Å [NCo₂Mg₄ octahedron]"}, "shortest_distances_of_other_pairs_Å": {"Mg–Mg": 3.05, "Co–Co": 3.67, "Au–Au": 3.67}, "lowest_mixture_of_other_formulas": [{"formula": "Mg3N2", "space_group": "Ia-3", "share_of_atoms": 0.5, "formation_energy_eV_per_atom": -0.922, "structure_is_from": "the Materials Project"}, {"formula": "Co", "share_of_atoms": 0.2}, {"formula": "Mg2Au3", "space_group": "I4/mmm", "share_of_atoms": 0.167, "formation_energy_eV_per_atom": -0.533, "structure_is_from": "Alexandria"}, {"formula": "MgAu3", "space_group": "Cmcm", "share_of_atoms": 0.133, "formation_energy_eV_per_atom": -0.408, "structure_is_from": "the Materials Project"}], "energy_above_that_mixture_meV_per_atom": 143}, "notes_on_the_results": {"notes": ["The formation energy is relative to hcp Mg, ferromagnetic fcc Co (lower in r²SCAN than its usual form), fcc Au and N₂ molecules.", "Its electrons could fill whole bands, but these overlap the next by at least 1.60 eV."]}, "run_times": {"relaxation_and_ground_state": ["The learned potential PET-OMat, first guess at the structure, which DFT may not use (5 atoms): 12 s on 4 vCPUs (AMD EPYC).", "r²SCAN single point, 13 runs: from 6 s (5 atoms, 448 k-points, light settings) to 55 s (10 atoms, 648 k-points, spin-polarised) on 4 vCPUs (Intel Xeon), summing to 4.8 min.", "r²SCAN single point (10 atoms, 686 k-points, spin-polarised): 11 s on 16 vCPUs (AMD EPYC).", "r²SCAN relaxation (5 atoms, 504 k-points, spin-polarised, 6 steps): 24 s on 4 vCPUs (Intel Xeon).", "r²SCAN relaxation, 3 runs (spin-polarised): from 6 s (5 atoms, 1,296 k-points, 4 steps) to 25 s (10 atoms, 288 k-points, 5 steps) on 16 vCPUs, summing to 50 s.", "r²SCAN single point with band energies (10 atoms, 648 k-points, bands at 168 k-points, spin-polarised): 16 s on 16 vCPUs (AMD EPYC).", "r²SCAN single point with density of states (10 atoms, 128 k-points, 1,024-point k-mesh for the density of states, spin-polarised): 8 s on 16 vCPUs (AMD EPYC).", "r²SCAN+SOC single point with density of states (10 atoms, 128 k-points, 1,024-point k-mesh for the density of states): 35 s on 16 vCPUs (Intel Xeon).", "Together these used 54 vCPU-minutes."]}}